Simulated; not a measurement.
{"formula": "K2NaTiF6", "space_group": "Immm", "property": "electric field gradients and quadrupole couplings", "method": {"name": "r²SCAN+U (U = 1.4 eV on Ti)", "program": "dft", "known_error": "In our tests on 74 crystals, none a known magnet or with a U, 83 quadrupole couplings lay typically 10% from the measured ones, but small ones can be far off, and in four salts with nearly degenerate d orbitals Fe's Mössbauer splittings were mostly 1.6 to 3 times too large."}, "notes": ["The gradients are for atoms at rest. Vzz is the tensor's principal value of largest size. A coupling is the size of eQVzz/h, for the isotope's tabulated quadrupole moment Q (Stone, IAEA, INDC(NDS)-0833, 2021). A site's number counts its element's sites in the structure's order.", "The gradients are those of the magnetic state, whose order, uneven filling of the orbitals or slight distortion can give a site a gradient or an asymmetry that the structure's symmetry forbids. Where it makes a site's atoms differ, the largest is given. An NQR line leaves out the hyperfine field of that order, which would split it.", "The remaining notes are on the crystal's structure and ground state.", "In our tests on five chlorides and bromides, the gap in r²SCAN with a U was up to 1.5 eV too narrow. We have tested no fluoride, whose gap may be several eV too narrow.", "r²SCAN+U can choose the wrong magnetic order, or give one to a crystal that really has none.", "A U can give moments to a compound with one d electron that really has none, as it does the metal SrVO₃, and VO₂, whose ions really pair.", "With a U, an order of the d orbitals can distort a crystal far more than it really does."], "caution": "The crystal's structure or ground state is in some doubt; see the notes after the results.", "structure": {"cell": {"a": 5.831, "b": 5.955, "c": 8.418}, "sites": [["K", "4i", 0, 0, 0.25], ["Na", "2b", 0, 0.5, 0.5], ["Ti", "2d", 0.5, 0, 0.5], ["F", "4j", 0.5, 0, 0.2629], ["F", "8n", 0.2322, 0.2623, 0]], "relaxed_in": "r²SCAN+U (U = 1.4 eV on Ti)", "starting_structure": "a calculated one from the Materials Project"}, "values": {"sites": {"K": {"Vzz_1e21_V_per_m2": -0.28, "asymmetry": 0.28, "isotope": "39K", "quadrupole_coupling_size_MHz": 0.41, "highest_NQR_line_MHz": 0.208}, "Na": {"Vzz_1e21_V_per_m2": -0.076, "asymmetry": 0.2, "Vzz_axis": "along c (towards a neighbouring F)", "isotope": "23Na", "quadrupole_coupling_size_MHz": 0.19, "highest_NQR_line_MHz": 0.096}, "Ti": {"Vzz_1e21_V_per_m2": 8.91, "asymmetry": 0.17, "isotope": "49Ti", "quadrupole_coupling_size_MHz": 53.2, "highest_NQR_line_MHz": 11.4}, "F1": {"Vzz_1e21_V_per_m2": 3.62, "asymmetry": 0.67}, "F2": {"Vzz_1e21_V_per_m2": 3.28, "asymmetry": 0.38}}}, "ground_state": {"method": "r²SCAN+U", "program": "dft", "energy_above_hull_meV_per_atom": 0, "magnetic_order": "ferromagnetic", "kind_of_order_is_decided_in_this_method": false}, "notes_on_the_results": {"notes": ["The remaining notes are on the crystal's structure and ground state.", "The crystal's relaxation began in space group Fm-3m with 10 atoms in the primitive cell, and didn't keep that symmetry.", "The magnetic order is undecided, since the lowest states are too close to rank with confidence.", "The gap depends on the order: in r²SCAN+U and on the same k-points, another state, with opposed spins and no net moment, has a gap that is 0.06 eV wider.", "The electrons with a U may settle in several states, and this is the lowest that a search found in this cell."]}, "run_times": {"this_property": ["r²SCAN+U single point with electric field gradients (10 atoms, 300 k-points, spin-polarised): 44 s on 4 vCPUs (Intel Xeon)."]}}